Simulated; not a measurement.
{"formula": "HoAl3(BO3)4", "space_group": "R32", "property": "surface energy and band edges", "of": {"face": "(1 1 -2 3)", "terminations": ["O (out of Al2BO), with half a plane of B at 0.76 Å, Ho at 0.88 Å, half a plane of O at 1.07 Å, O at 1.22 Å, O (out of 3 O) at 1.55 Å, AlBO (out of Al2BO) at 2.13 Å, 2 O at 2.37 Å, half a plane of O at 2.61 Å and Al at 2.77 Å beneath it as cut", "half a plane of O, with Al (out of Al2BO) at 0.52 Å, B at 0.64 Å, 2 O (out of 3 O) at 0.95 Å, half a plane of O at 1.51 Å, O at 1.62 Å, half a plane of B at 1.82 Å, Al at 1.94 Å, 2 O at 2.12 Å, 2 O at 2.34 Å, Al2B (out of Al2BO) at 2.61 Å and B at 2.77 Å beneath it as cut"]}, "method": {"name": "r²SCAN on a slab, with HSE06 for the band edges that are marked so", "program": "our DFT code", "known_error": "In our tests on ten faces, ionisation energies were on average 0.4 eV off in HSE06 and 0.8 in r²SCAN, and up to 1.1 and 1.7 too low (MgO), and seven faces' affinities 0.3 and 0.4 eV off on average, and up to 0.9 and 1.2; the surface energy is untested."}, "notes": ["The band edges are the crystal's own, and leave out the face's states in the gap, which either side may hold.", "The cut isn't flat, but goes round some atoms.", "The cut breaks 10.7 Al–O (1.86 to 1.93 Å) and 3.6 Ho–O (2.31 Å) bonds per nm², for the two new faces together.", "The slab's two sides differ, so its energy and stress are their means, and any pair of numbers is in the order of the terminations.", "The band edges leave out the 4f levels of Ho, which may really lie in the gap and set the ionisation energy or the affinity.", "The slab is bare and stoichiometric. A learned potential (PET-OMat) chose its cut and starting positions, from which r²SCAN relaxed it, with its middle held. A reconstruction may have been missed.", "The remaining notes are on the crystal's structure and ground state.", "Ho is calculated as trivalent, with its 4f electrons held in the core, so their moment and levels are left out. Its PAW file is pslibrary's, regenerated with an added f projector that was set by agreement with VASP.", "The gap in r²SCAN is usually too narrow, but the 4f levels that are left out, above all Pr's and Tb's, can really lie inside a wide gap, and make the real one narrower still."], "caution": "Some of these results are doubtful; see the notes after them.", "structure": {"cell": {"a": 9.276, "c": 7.208}, "sites": [["Ho", "3a", 0, 0, 0], ["Al", "9d", 0.5556, 0, 0], ["B", "3b", 0, 0, 0.5], ["B", "9e", 0.4433, 0, 0.5], ["O", "9e", 0.5916, 0, 0.5], ["O", "9e", 0.8512, 0, 0.5], ["O", "18f", 0.033, 0.2164, 0.1872]], "relaxed_in": "r²SCAN", "starting_structure": "a measured one from the Crystallography Open Database", "slab": {"atoms": 160, "thickness_A": 17.1, "surface_cell": {"a": 5.87, "b": 14.37, "gamma": 84.2}}}, "values": {"mean_surface_energy_J_per_m2": 1.25, "ionisation_energy_eV": [7.56, 7.77], "electron_affinity_eV": [1.25, 1.47], "ionisation_energy_hse06_eV": [8.43, 8.65], "electron_affinity_hse06_eV": [0.9, 1.12], "filled_surface_states_above_valence_top_eV": 1.0, "empty_surface_states_below_conduction_bottom_eV": 0.63, "mean_tensile_surface_stress_averaged_over_directions_N_per_m": 1.5, "outer_atoms_move_out_from_slab_middle_A": [{"O": -0.15}, {"O": -0.06}]}, "ground_state": {"method": "r²SCAN", "program": "our DFT code", "energy_above_hull_meV_per_atom": 0, "magnetic_order_without_4f_moments": "none"}, "notes_on_the_results": {"notes": ["The gap is wider than any in our tests, so the band edges may be off by more than in those.", "The surface stress isn't converged with thickness: a thinner slab gives 1.7 N/m.", "Another cut of this face gives 1.3 J/m², as the mean of its two sides."]}, "run_times": {"this_property": ["The learned potential PET-OMat, first guess at the structure, which DFT may not use (20 atoms): 14 s on 4 vCPUs (AMD EPYC).", "The learned potential PET-OMat, screening and relaxations of candidate slabs, 4 runs: from 1.9 min (at most 128 atoms, 1 face) to 9.0 min (at most 128 atoms, 12 faces) on 16 vCPUs, summing to 23 min.", "Our DFT code, r²SCAN single point, 16 runs (cell with vacuum): from 10 s (40 atoms, 9 k-points) to 96 s (160 atoms, 8 k-points) on 16 vCPUs (AMD EPYC), summing to 11 min.", "Our DFT code, r²SCAN single point, 3 runs (20 atoms): from 10 s (80 k-points) to 17 s (96 k-points) on 4 vCPUs (AMD EPYC), summing to 43 s.", "Our DFT code, r²SCAN relaxation in a fixed cell, 8 runs (cell with vacuum): from 18 s (40 atoms, 9 k-points, 6 steps) to 1.9 min (160 atoms, 6 k-points, 7 steps) on 16 vCPUs (AMD EPYC), summing to 7.0 min.", "Our DFT code, r²SCAN single point with band energies, 4 runs (cell with vacuum): from 58 s (60 atoms, 16 k-points, bands at 38 k-points) to 3.5 min (160 atoms, 8 k-points, bands at 22 k-points) on 16 vCPUs (AMD EPYC), summing to 9.9 min.", "Our DFT code, r²SCAN single point with band energies, 2 runs (20 atoms, bands at 1 k-point): 6 s (28 k-points) and 7 s (54 k-points) on 4 vCPUs (AMD EPYC).", "Our DFT code, HSE06 single point with band energies (20 atoms, 28 k-points, bands at 4 k-points): 51 s on 16 vCPUs (AMD EPYC).", "Our DFT code, HSE06 single point, 4 runs (cell with vacuum): from 6.3 min (40 atoms, 9 k-points) to 21 min (80 atoms, 6 k-points) on 16 vCPUs (AMD EPYC), summing to 62 min.", "Together these used 30 vCPU-hours.", "These runs were for 4 cuts of its faces together."]}}